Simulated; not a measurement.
{"material": "amorphous Al₀.₈Sc₀.₂O₀.₉₁N₀.₃₉ on GaN", "family": "amorphous insulators on GaN and silicon carbide", "design": {"channel": "GaN", "host": "Al", "guest": "Sc", "share": 0.2, "nitrogen": 0.3}, "what": "one cell of amorphous Al₀.₈Sc₀.₂O₀.₉₁N₀.₃₉", "formula": "Al44Sc11N21O51", "method": "Quenched from the melt with the learned potential PET-MAD, which also gave the vibrations, and relaxed with its cell in r²SCAN (our DFT code). The gap with vibrations is from one snapshot, so its difference from the gap at rest is noisy. A gap is at Γ. It passes over one filled level for every 20 anions, and up to as many empty ones that are spread over fewer than ten atoms. The optical permittivity is from r²SCAN in VASP.", "check_against_measurements": {"summary": "Barriers for holes were compared with 18 photoemission values from three groups, mostly of simple oxides on GaN. A change of insulator within one group's values was 0.63 eV off, against 1.03 eV for predicting no change, but among the metal oxides alone it was hardly better than predicting no change. Barriers for electrons failed the same check (1.6 eV off, no better than no change), and oxynitrides, the interface's own dipole and the other properties are unchecked.", "properties": {"barrier for holes": {"bar": "missed, with an error in a change of 0.63 eV, where 0.5 was allowed and predicting no change gives 1.03", "least_change_taken_as_resolved": "0.65 eV"}}, "failed": {"barrier for electrons": "an error in a change of 1.63 eV, against a bar of 0.50 and 1.60 for predicting no change"}}, "known_limit": "Against 12 measured cases on GaN and SiC, ten of this method's conduction edges were within about 0.8 eV, as often high as low. MgO's was about 3 eV too low, and that of an oxide of Al and Ti 1.5 eV too high. So a change in the barrier for electrons between insulators was no better than predicting none.", "caveats": ["By our own rule, a cell is partly crystallised if its cations' strongest Bragg peak is over half a perfect crystal's. Glassy ones have 0.15 to 0.4 of it, and some lie between.", "The hybrid's gaps of these glasses can miss those of real films by about 2 eV either way. Silica's is 9.9 eV against a measured 8.9 (Afanas'ev and Stesmans, 2000), and MgO's barriers on GaN are 2.3 eV for holes and 0.1 for electrons, against a measured 1.2 and 2.8 (Supardan and colleagues, 2019)."], "quench_ps": 13.8, "partly_crystallised": false, "gap_ev": {"r2scan": 3.02, "hse06": 3.879, "dielectric_dependent_pbe0": 5.04, "dielectric_dependent_pbe0_with_vibrations": 4.805}, "cations": {"Al": {"anions_around": 4.136, "median_bond_angstrom": 1.826}, "Sc": {"anions_around": 5.455, "median_bond_angstrom": 2.15}}, "largest_force_left_ev_angstrom": 0.019, "structure_from_learned_potential": {"lattice_angstrom": [[11.703, 0.0, 0.0], [0.0, 11.703, 0.0], [0.0, 0.0, 11.703]], "sites_fractional": [["O", 0.7673, 0.9832, 0.9567], ["Al", 0.4074, 0.1375, 0.8898], ["O", 0.9513, 0.6945, 0.2142], ["Al", 0.0181, 0.7311, 0.088], ["O", 0.355, 0.4503, 0.1075], ["O", 0.4467, 0.9352, 0.3886], ["O", 0.8952, 0.203, 0.9873], ["O", 0.4453, 0.1618, 0.7367], ["Al", 0.0574, 0.8761, 0.9156], ["Al", 0.9091, 0.1774, 0.4235], ["O", 0.1757, 0.8447, 0.4815], ["O", 0.4024, 0.0579, 0.1913], ["O", 0.9111, 0.2125, 0.2778], ["N", 0.7794, 0.1211, 0.4937], ["Sc", 0.4804, 0.3113, 0.6474], ["O", 0.3544, 0.4099, 0.5857], ["Al", 0.5867, 0.4375, 0.3664], ["N", 0.4912, 0.7013, 0.1886], ["Al", 0.3815, 0.7046, 0.3004], ["Al", 0.3802, 0.4775, 0.4438], ["Al", 0.4484, 0.0093, 0.702], ["Al", 0.289, 0.7809, 0.5588], ["Sc", 0.7596, 0.7144, 0.4975], ["Al", 0.4081, 0.3315, 0.0306], ["Al", 0.4526, 0.2397, 0.2795], ["Al", 0.7707, 0.0055, 0.6049], ["O", 0.9152, 0.9651, 0.6305], ["Al", 0.4815, 0.5478, 0.1504], ["Sc", 0.7618, 0.2286, 0.663], ["Al", 0.4226, 0.6922, 0.9954], ["O", 0.398, 0.7228, 0.8408], ["O", 0.3035, 0.2611, 0.2363], ["O", 0.5877, 0.9391, 0.1864], ["N", 0.0067, 0.0081, 0.8678], ["Al", 0.0144, 0.3095, 0.6221], ["O", 0.7608, 0.5277, 0.5451], ["O", 0.0264, 0.0932, 0.4653], ["O", 0.7084, 0.7722, 0.87], ["O", 0.1517, 0.2544, 0.579], ["Al", 0.6502, 0.0247, 0.8582], ["Sc", 0.9031, 0.519, 0.973], ["O", 0.1121, 0.8582, 0.0692], ["N", 0.3566, 0.8992, 0.6381], ["N", 0.7995, 0.5079, 0.1143], ["Al", 0.4191, 0.8694, 0.864], ["Al", 0.6149, 0.7906, 0.2193], ["Al", 0.2332, 0.9444, 0.7327], ["Al", 0.1597, 0.116, 0.5288], ["O", 0.3716, 0.549, 0.2984], ["Al", 0.9494, 0.659, 0.3691], ["N", 0.5491, 0.9195, 0.788], ["O", 0.5326, 0.3172, 0.9379], ["N", 0.7244, 0.3623, 0.3583], ["O", 0.1562, 0.4743, 0.1896], ["N", 0.9343, 0.7342, 0.5102], ["Sc", 0.6761, 0.6359, 0.9923], ["O", 0.3389, 0.0051, 0.8314], ["O", 0.7933, 0.6367, 0.3447], ["Sc", 0.2315, 0.6679, 0.8325], ["Al", 0.2829, 0.1531, 0.1295], ["O", 0.9844, 0.399, 0.8826], ["Al", 0.725, 0.3954, 0.1969], ["Al", 0.7855, 0.8361, 0.9861], ["Al", 0.1461, 0.7912, 0.3392], ["O", 0.2222, 0.6783, 0.6463], ["N", 0.9458, 0.2123, 0.7222], ["O", 0.2071, 0.4943, 0.895], ["O", 0.93, 0.0397, 0.1169], ["Al", 0.2066, 0.3926, 0.5554], ["O", 0.6926, 0.8732, 0.595], ["O", 0.6169, 0.6871, 0.6361], ["N", 0.7187, 0.0826, 0.7327], ["N", 0.0374, 0.8981, 0.3119], ["O", 0.9611, 0.4997, 0.3785], ["O", 0.7552, 0.3164, 0.8208], ["Al", 0.6192, 0.5403, 0.6014], ["O", 0.7635, 0.545, 0.8796], ["N", 0.3165, 0.212, 0.9899], ["N", 0.086, 0.4506, 0.6461], ["Al", 0.106, 0.5031, 0.3328], ["Al", 0.0886, 0.4754, 0.8033], ["O", 0.1796, 0.0577, 0.1796], ["O", 0.5656, 0.4502, 0.7085], ["Al", 0.6706, 0.2156, 0.4298], ["O", 0.2754, 0.0902, 0.4464], ["O", 0.1076, 0.6501, 0.3661], ["N", 0.5233, 0.5678, 0.9923], ["O", 0.7282, 0.2557, 0.1203], ["Sc", 0.0568, 0.6343, 0.6216], ["Al", 0.837, 0.4363, 0.4433], ["Al", 0.6001, 0.2197, 0.0415], ["O", 0.1722, 0.8389, 0.8256], ["Al", 0.8091, 0.6425, 0.1954], ["O", 0.912, 0.3159, 0.508], ["Al", 0.6452, 0.8046, 0.733], ["Al", 0.2686, 0.8116, 0.0978], ["Al", 0.898, 0.2787, 0.8557], ["N", 0.2674, 0.673, 0.0265], ["O", 0.0469, 0.5971, 0.0315], ["N", 0.5633, 0.1552, 0.342], ["Al", 0.9035, 0.0531, 0.9661], ["Al", 0.5266, 0.0198, 0.2978], ["O", 0.6168, 0.2795, 0.5608], ["N", 0.5468, 0.0858, 0.9708], ["Al", 0.9919, 0.0593, 0.7231], ["N", 0.4024, 0.8653, 0.0197], ["N", 0.7329, 0.7572, 0.1151], ["Sc", 0.5235, 0.8299, 0.4937], ["Sc", 0.0062, 0.9085, 0.4867], ["O", 0.3884, 0.7206, 0.458], ["Al", 0.0525, 0.9785, 0.1842], ["Al", 0.1932, 0.5376, 0.0474], ["O", 0.0507, 0.6244, 0.7899], ["O", 0.9342, 0.7963, 0.9757], ["Sc", 0.2819, 0.985, 0.3239], ["Al", 0.2859, 0.4153, 0.2507], ["O", 0.6367, 0.7943, 0.3756], ["O", 0.1361, 0.0329, 0.6599], ["Al", 0.487, 0.9808, 0.0791], ["Al", 0.8679, 0.1845, 0.1422], ["Sc", 0.6352, 0.4327, 0.86], ["O", 0.5012, 0.2727, 0.1401], ["N", 0.2231, 0.4337, 0.4066], ["O", 0.5319, 0.5248, 0.4772], ["O", 0.5915, 0.4719, 0.2198], ["O", 0.4536, 0.361, 0.3688], ["N", 0.2726, 0.8093, 0.2541]]}, "structure_after_r2scan": {"lattice_angstrom": [[11.812, 0.026, 0.011], [0.026, 12.026, 0.104], [0.011, 0.104, 11.244]], "sites_fractional": [["O", 0.7645, 0.9808, 0.9619], ["Al", 0.403, 0.1344, 0.8869], ["O", 0.9488, 0.6936, 0.2157], ["Al", 0.019, 0.7336, 0.0892], ["O", 0.3606, 0.4452, 0.1066], ["O", 0.4535, 0.936, 0.3995], ["O", 0.8932, 0.1982, 0.9855], ["O", 0.4443, 0.158, 0.7286], ["Al", 0.0525, 0.8758, 0.9137], ["Al", 0.9099, 0.184, 0.4221], ["O", 0.1804, 0.8455, 0.484], ["O", 0.3998, 0.0531, 0.1927], ["O", 0.9126, 0.2283, 0.2739], ["N", 0.7812, 0.1263, 0.4907], ["Sc", 0.488, 0.3141, 0.6614], ["O", 0.3581, 0.4025, 0.5941], ["Al", 0.5885, 0.4371, 0.368], ["N", 0.4895, 0.6992, 0.1772], ["Al", 0.3817, 0.7005, 0.2977], ["Al", 0.3838, 0.4747, 0.4479], ["Al", 0.4393, 0.0116, 0.6941], ["Al", 0.2889, 0.7763, 0.5649], ["Sc", 0.7634, 0.7127, 0.5005], ["Al", 0.4061, 0.3272, 0.0276], ["Al", 0.453, 0.2409, 0.2847], ["Al", 0.7714, 0.0092, 0.6022], ["O", 0.9148, 0.9714, 0.6286], ["Al", 0.4801, 0.5444, 0.1483], ["Sc", 0.7652, 0.2274, 0.6647], ["Al", 0.4273, 0.6946, 0.9985], ["O", 0.3974, 0.7182, 0.8355], ["O", 0.3045, 0.2597, 0.2408], ["O", 0.5806, 0.9339, 0.1869], ["N", 0.0059, 0.008, 0.8719], ["Al", 0.0167, 0.31, 0.6224], ["O", 0.7606, 0.5294, 0.5526], ["O", 0.0261, 0.0962, 0.4555], ["O", 0.7093, 0.7784, 0.8676], ["O", 0.1504, 0.2533, 0.5736], ["Al", 0.6465, 0.0227, 0.8576], ["Sc", 0.9065, 0.5397, 0.9508], ["O", 0.1125, 0.8556, 0.0674], ["N", 0.3513, 0.8886, 0.654], ["N", 0.7998, 0.5155, 0.1036], ["Al", 0.4121, 0.8634, 0.8436], ["Al", 0.6106, 0.7879, 0.2155], ["Al", 0.2256, 0.9463, 0.7356], ["Al", 0.1564, 0.1185, 0.5233], ["O", 0.3769, 0.5491, 0.2973], ["Al", 0.9522, 0.6567, 0.3719], ["N", 0.5464, 0.9225, 0.7777], ["O", 0.5283, 0.3145, 0.9266], ["N", 0.7257, 0.3652, 0.3584], ["O", 0.1592, 0.474, 0.1902], ["N", 0.9373, 0.7336, 0.5143], ["Sc", 0.6759, 0.6384, 0.9884], ["O", 0.3331, 0.0096, 0.8289], ["O", 0.7973, 0.6281, 0.3496], ["Sc", 0.2347, 0.6664, 0.8347], ["Al", 0.2811, 0.1515, 0.1346], ["O", 0.981, 0.4027, 0.8893], ["Al", 0.7275, 0.4011, 0.1898], ["Al", 0.785, 0.8369, 0.988], ["Al", 0.1473, 0.7886, 0.3411], ["O", 0.2175, 0.6718, 0.6465], ["N", 0.9492, 0.2136, 0.726], ["O", 0.2068, 0.4968, 0.8963], ["O", 0.9269, 0.0438, 0.1262], ["Al", 0.2118, 0.3863, 0.561], ["O", 0.7012, 0.8753, 0.5905], ["O", 0.6163, 0.6932, 0.6333], ["N", 0.7216, 0.0833, 0.7344], ["N", 0.0365, 0.8905, 0.3123], ["O", 0.9672, 0.5026, 0.3893], ["O", 0.7579, 0.3222, 0.8211], ["Al", 0.6195, 0.5465, 0.6061], ["O", 0.7597, 0.5543, 0.8645], ["N", 0.3159, 0.2105, 0.9891], ["N", 0.0906, 0.4449, 0.6471], ["Al", 0.111, 0.5051, 0.338], ["Al", 0.0891, 0.4715, 0.8062], ["O", 0.1794, 0.0556, 0.1849], ["O", 0.5652, 0.4561, 0.7139], ["Al", 0.6709, 0.2191, 0.4288], ["O", 0.2765, 0.0842, 0.4503], ["O", 0.1107, 0.6496, 0.3696], ["N", 0.5269, 0.5676, 0.9854], ["O", 0.7258, 0.262, 0.1139], ["Sc", 0.0546, 0.6262, 0.6183], ["Al", 0.8362, 0.4404, 0.4458], ["Al", 0.5972, 0.2184, 0.0368], ["O", 0.1655, 0.8348, 0.8221], ["Al", 0.809, 0.6414, 0.1947], ["O", 0.9102, 0.3186, 0.51], ["Al", 0.6471, 0.8116, 0.7292], ["Al", 0.2678, 0.8113, 0.0915], ["Al", 0.8986, 0.2845, 0.8589], ["N", 0.2713, 0.6717, 0.0287], ["O", 0.0503, 0.605, 0.031], ["N", 0.5619, 0.1534, 0.3461], ["Al", 0.8983, 0.0519, 0.9682], ["Al", 0.5266, 0.021, 0.2999], ["O", 0.6188, 0.2817, 0.5653], ["N", 0.5436, 0.0853, 0.9694], ["Al", 0.9904, 0.0635, 0.7235], ["N", 0.399, 0.8646, 0.0097], ["N", 0.7324, 0.756, 0.1171], ["Sc", 0.5274, 0.8199, 0.4976], ["Sc", 0.0098, 0.9077, 0.4904], ["O", 0.3901, 0.7209, 0.4608], ["Al", 0.0516, 0.982, 0.1884], ["Al", 0.1911, 0.5433, 0.0494], ["O", 0.0336, 0.6116, 0.7916], ["O", 0.9317, 0.7955, 0.9741], ["Sc", 0.2884, 0.9756, 0.3307], ["Al", 0.2884, 0.4122, 0.2511], ["O", 0.6349, 0.7813, 0.375], ["O", 0.132, 0.0334, 0.6568], ["Al", 0.4808, 0.9769, 0.0749], ["Al", 0.8643, 0.1884, 0.141], ["Sc", 0.6376, 0.4371, 0.8673], ["O", 0.5008, 0.2703, 0.1393], ["N", 0.2297, 0.4357, 0.4096], ["O", 0.5323, 0.5238, 0.4798], ["O", 0.5937, 0.4728, 0.2158], ["O", 0.4567, 0.3621, 0.3701], ["N", 0.2747, 0.8074, 0.2544]]}, "run_times": ["r²SCAN and HSE06 on the channel's crystal in our DFT code (4 atoms): 11 s on 16 vCPUs (Intel Xeon).", "melt, quench and vibrations of the glass with PET-MAD, 6 runs (127 atoms): 2,726 to 3,466 s each on 4 vCPUs (AMD EPYC).", "r²SCAN relaxation of the glass in our DFT code, 6 runs (127 atoms): 170 to 368 s each on 16 vCPUs (Intel Xeon).", "levels of the glass in our DFT code, once with HSE06 and twice with dielectric-dependent PBE0, 6 runs (127 atoms): 301 to 495 s each on 16 vCPUs (Intel Xeon).", "melt and quench of the insulator on the channel with PET-MAD, 10 runs (314 atoms): 1,390 to 2,161 s each on 16 vCPUs (AMD EPYC).", "r²SCAN relaxation of the stack in our DFT code, 10 runs (404 atoms): 426 to 884 s each on 16 vCPUs (Intel Xeon)."]}